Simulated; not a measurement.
{"formula": "CaV2O6", "space_group": "C2/m", "property": "band gap", "method": {"name": "HSE06, without phonons or spin–orbit coupling, but for the values that name the coupling", "program": "dft"}, "notes": ["HSE06's band edges were sought on its k-mesh, at points where the ground state's bands lie at or near their edges, and where its own levels pointed to a narrower gap. So a place that symmetry doesn't fix is usually taken from those bands, and is only rough.", "Coordinates of k are in the reciprocal axes of the conventional cell.", "The remaining notes are on the crystal's structure and ground state.", "A crystal with this formula and space group has been made, but this one began from another, predicted structure, and needn't have the same arrangement of atoms."], "values": {"band_gap_eV": 4.12, "gap_type": "indirect", "valence_top_at": "zone-boundary point k = (0.5, 0.5, 0)", "conduction_bottom_at": "zone-boundary point k = (1, 0, 0)", "least_direct_gap_eV": 4.24, "least_direct_gap_at": "near k = (0.53, 0.35, 0.05)", "band_gap_with_spin_orbit_eV": 4.12}, "structure": {"cell": {"a": 9.358, "b": 3.579, "c": 7.126, "beta": 111.8}, "sites": [["Ca", "2a", 0, 0, 0], ["V", "4i", 0.1883, 0, 0.6384], ["O", "4i", 0.0308, 0, 0.6928], ["O", "4i", 0.3026, 0, 0.4349], ["O", "4i", 0.3318, 0, 0.8645]], "relaxed_in": "r²SCAN", "starting_structure": "a calculated one from the Alexandria database"}, "ground_state": {"method": "r²SCAN", "program": "dft", "energy_above_hull_meV_per_atom": 7, "band_gap_eV": 2.96, "magnetic_order": "none"}, "notes_on_the_results": {"notes": ["Spin–orbit coupling doesn't change the gap in r²SCAN on this structure, and so is taken not to change HSE06's.", "The remaining notes are on the crystal's structure and ground state.", "The crystal lies 7 meV per atom above another structure of this formula, one from the Materials Project in space group C2/m too but 14% larger in volume."], "on_the_method": {"known_error": "In our tests on 35 oxides of early transition metals to which it gave over 4 eV, HSE06's gap was always wider than the measured one, mostly an edge of absorption, by 1.0 eV on average."}}, "run_times": {"this_property": ["HSE06 single point with band energies (9 atoms, 100 k-points, bands at 3 k-points): 15 s on 16 vCPUs (AMD EPYC).", "r²SCAN+SOC single point with band energies (9 atoms, 100 k-points, with a search for the band edges over many further k-points): 10 s on 16 vCPUs (AMD EPYC).", "Together these used 6.7 vCPU-minutes.", "Of these, the runs added for a study of the band edges with spin–orbit coupling (methods run: r²SCAN+SOC) used 2.7 vCPU-minutes.", "A calculation may also rest on runs that weren't added for it."]}}